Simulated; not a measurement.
{"formula": "Pr3Pt2", "space_group": "R-3", "property": "optical response and colour of a metal", "method": {"name": "r²SCAN", "program": "our DFT code", "known_error": "In our tests on 21 metals, its reflectance near 633 nm missed the measured one by 4 percentage points in the median, but by 19 to 28 in copper, TiN and AuAl₂, and in an earlier test by 38 in VN."}, "notes": ["The spectrum is that of independent particles, without local fields or spin–orbit coupling. The free electrons' damping isn't calculated, but taken as 0.1 eV. The transitions between bands are smeared by 0.1 eV, and their lifetimes, which would smooth peaks and dips, are left out.", "A reflectance is a flat surface's at normal incidence, and the colour is that of its mirror reflection in daylight. They and ε are means over polarisations. The film is free-standing and has that mean ε, and the sunlight is AM1.5G. The sphere is far smaller than the wavelength, and a value for a range is a mean over photon energy. The dip is the lowest clear local minimum from 390 to 750 nm, and its place is only rough.", "The 4f electrons of Pr are held in the core, so every transition from or to them is missing.", "The lowest plasmon is taken as the first energy at which ε₁ rises through zero with an ε₂ under 2, or under 5 if that zero is sharp. The strongest peak of energy loss can lie far higher. Over 8 eV ε₁ often grazes zero, so the plasmon can be many eV wide, and another zero could have counted. Its energy hasn't been tested against measurement.", "The remaining notes are on the crystal's structure and ground state.", "Pr is calculated as trivalent, with its 4f electrons held in the core, so their moment and levels are left out. Its PAW file is pslibrary's, regenerated with an added f projector that was set by agreement with VASP.", "The ground state's values with spin–orbit coupling are our DFT code's without it, plus the changes that VASP finds in r²SCAN, since our DFT code can't add it with our PAW files that hold 4f electrons in the core."], "values": {"unscreened_plasma_energy_of_free_electrons_eV": 2.09, "polarisation_of_plasmon_and_onset": "none, as they are those of the mean ε", "lowest_plasmon_eV": 11.45, "interband_onset_eV": null, "reflectance_percent": {"450 nm": 44, "550 nm": 55, "633 nm": 61, "650 nm": 61}, "permittivity_at_633_nm": {"ε1": -7.1, "ε2": 18}, "dip_in_reflectance": {"wavelength_nm": 410, "reflectance_percent": 37}, "interband_ε2": {"0.5 eV": 94, "0.75 eV": 54, "1 eV": 40, "1.25 eV": 31, "1.5 eV": 25, "2 eV": 17, "3 eV": 9.1, "5 eV": 7.3}, "plasmonic_quality_−ε1/ε2_at_633_nm": 0.4, "colour_CIELAB": {"L*": 79, "a*": 1, "b*": 12, "C*": 12}, "sunlight_absorbed_by_an_opaque_piece_percent": 40, "daylight_through_a_10_nm_film_percent": 31, "width_of_hyperbolic_range_eV": 0.0, "absorption_of_a_small_sphere_in_water_um2_per_um3": {"400 to 700 nm": 22, "700 to 1350 nm": 5.1}, "mean_interband_ε2_from_800_to_2500_nm": 44}, "structure": {"cell": {"a": 9.056, "c": 17.221}, "sites": [["Pr", "3a", 0, 0, 0], ["Pr", "6c", 0, 0, 0.1994], ["Pr", "18f", 0.0127, 0.2589, 0.5919], ["Pt", "18f", 0.018, 0.6126, 0.5703]], "relaxed_in": "r²SCAN", "starting_structure": "a calculated one from the Materials Project"}, "ground_state": {"method": "r²SCAN", "program": "our DFT code", "energy_above_hull_meV_per_atom": 9, "magnetic_order_without_4f_moments": "none"}, "notes_on_the_results": {"notes": ["The mean ε₁ first rises through zero at 2.85 eV, but with an ε₂ of 8.4 that is too damped to count as a plasmon. The lowest zero that is sharp, or has little loss, is the plasmon at 11.45 eV.", "Up to 8 eV, the mean ε₂ of the transitions between bands has a local peak of 12 at 3.5 eV. It is already over 1 at 0.3 eV, the lowest energy that is looked at, so no onset is given. A clear window, in which it stays under 1 just above the plasmon, is looked for only where the plasmon lies under 5 eV.", "At 633 nm, depending on the polarisation, it reflects 60% across c and 63% along c, a contrast of 4 points by the unrounded values.", "Between 0.5 and 5 eV, a small sphere of it in water absorbs with its most prominent peak at 2.79 eV, where its cross-section for each volume is 32 μm² per μm³ and ε is −0.77 + 8.2i for the polarisation that absorbs most. By 5 eV that cross-section has risen further, to 73. The sphere's plasmon needs ε₁ near −3.5 and a small ε₂.", "From 3.20 eV to 3.99 eV, ε₁ is negative for one polarisation and positive for another. But to count as hyperbolic it has to be larger in size than ε₂ in both, and no such range is 0.05 eV wide. Within that stretch it comes nearest at 3.56 eV, where ε is 1.5 + 11i across c and −1.5 + 12i along c."]}, "run_times": {"this_property": ["Our DFT code, r²SCAN single point with independent-particle optics (15 atoms, 162 k-points, 187 empty bands): 20 min on 16 vCPUs (AMD EPYC)."]}}